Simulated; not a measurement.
{"formula": "C13H32Br2N2O2", "space_group": "P1", "property": "relaxed structure and formation energy", "method": {"name": "r²SCAN+rVV10", "program": "dft", "known_error": "On molecular and organic crystals with hydrogen in our tests, none with a Hubbard U, it put 14 formation energies 0.1 eV per atom below their measured enthalpies, and made volumes 5% too small, on average. Its competing phases and elements may have used any of our builds. Put on one zero, their energies agreed within 0.13 meV per atom in nine of ten, but about one magnetic run in fifty ended in another state."}, "notes": ["The hull is built from a list of measured and predicted phases of these elements, in the same method. Most of those were relaxed by a learned potential and then loosely by DFT, which in a few left the potential's cell as it was.", "The formation energy leaves out zero-point energy, which matters with so much hydrogen.", "The cohesive energy is relative to free atoms, and not to free molecules.", "An organic compound can lie far above the hull and still keep, since its bonds change only over high barriers.", "The groups are judged by their atoms' distances, and leave out bonds to metals.", "A label such as C1 counts that element's sites, in the structure's order.", "The formation energy is relative to graphite, H₂ molecules, O₂ molecules, N₂ molecules and solid Br₂.", "Our list of phases has no other structure of this formula, so none was compared.", "In a crystal of molecules, the gap in r²SCAN+rVV10 was typically 35 to 45% narrower than by G₀W₀ in our tests."], "structure": {"cell": {"a": 6.812, "b": 6.835, "c": 10.617, "alpha": 103.57, "beta": 93.48, "gamma": 111.69}, "sites": [["C", "1a", 0, 0, 0], ["C", "1a", 0.0091, 0.0575, 0.8698], ["C", "1a", 0.0711, 0.7499, 0.2491], ["C", "1a", 0.1502, 0.6167, 0.1408], ["C", "1a", 0.2042, 0.44, 0.3712], ["C", "1a", 0.2268, 0.8111, 0.3752], ["C", "1a", 0.3586, 0.6242, 0.2062], ["C", "1a", 0.5492, 0.8011, 0.578], ["C", "1a", 0.5579, 0.7519, 0.4321], ["C", "1a", 0.6646, 0.0975, 0.8518], ["C", "1a", 0.6876, 0.741, 0.8366], ["C", "1a", 0.7749, 0.9179, 0.6544], ["C", "1a", 0.7914, 0.7935, 0.9781], ["H", "1a", 0.0712, 0.2318, 0.8763], ["H", "1a", 0.0298, 0.4494, 0.1042], ["H", "1a", 0.0499, 0.3734, 0.307], ["H", "1a", 0.0728, 0.8992, 0.2283], ["H", "1a", 0.0966, 0.9803, 0.8078], ["H", "1a", 0.1435, 0.9739, 0.027], ["H", "1a", 0.1542, 0.7994, 0.4631], ["H", "1a", 0.1794, 0.6842, 0.057], ["H", "1a", 0.1789, 0.4658, 0.4731], ["H", "1a", 0.2503, 0.2899, 0.6762], ["H", "1a", 0.2884, 0.3313, 0.3476], ["H", "1a", 0.3516, 0.9746, 0.3932], ["H", "1a", 0.3942, 0.4794, 0.1717], ["H", "1a", 0.4279, 0.2441, 0.6065], ["H", "1a", 0.458, 0.9026, 0.6032], ["H", "1a", 0.469, 0.6489, 0.6036], ["H", "1a", 0.4923, 0.771, 0.202], ["H", "1a", 0.4959, 0.014, 0.8092], ["H", "1a", 0.5137, 0.683, 0.8215], ["H", "1a", 0.6301, 0.6333, 0.4017], ["H", "1a", 0.6462, 0.9011, 0.4045], ["H", "1a", 0.6819, 0.1292, 0.9583], ["H", "1a", 0.6666, 0.31, 0.4366], ["H", "1a", 0.6874, 0.828, 0.0464], ["H", "1a", 0.7372, 0.6265, 0.7705], ["H", "1a", 0.7368, 0.2496, 0.8245], ["H", "1a", 0.8005, 0.4024, 0.5798], ["H", "1a", 0.8211, 0.6536, 0.9926], ["H", "1a", 0.8563, 0.0795, 0.6395], ["H", "1a", 0.8708, 0.8217, 0.6275], ["H", "1a", 0.9079, 0.6502, 0.2577], ["H", "1a", 0.9946, 0.1317, 0.0791], ["O", "1a", 0.3052, 0.1769, 0.6475], ["O", "1a", 0.6568, 0.3508, 0.5301], ["N", "1a", 0.339, 0.6548, 0.35], ["N", "1a", 0.7793, 0.9543, 0.8], ["Br", "1a", 0.0979, 0.5517, 0.7388], ["Br", "1a", 0.6107, 0.205, 0.2136]], "relaxed_in": "r²SCAN+rVV10", "before_relaxation": {"source": "a measured one from the Crystallography Open Database", "space_group": "P1", "cell": {"a": 6.891, "b": 7.024, "c": 10.778, "alpha": 103.58, "beta": 93.14, "gamma": 111.34}, "sites": [["C", "1a", 0, 0, 0], ["C", "1a", 0.0091, 0.0525, 0.87], ["C", "1a", 0.0949, 0.7511, 0.2518], ["C", "1a", 0.1775, 0.6259, 0.1483], ["C", "1a", 0.2256, 0.4496, 0.3745], ["C", "1a", 0.241, 0.8083, 0.3774], ["C", "1a", 0.3838, 0.6344, 0.214], ["C", "1a", 0.5564, 0.8025, 0.5833], ["C", "1a", 0.5698, 0.7577, 0.439], ["C", "1a", 0.6689, 0.0922, 0.8537], ["C", "1a", 0.6949, 0.7461, 0.8405], ["C", "1a", 0.7781, 0.9145, 0.6579], ["C", "1a", 0.7994, 0.8005, 0.9787], ["H", "1a", 0.0657, 0.205, 0.8825], ["H", "1a", 0.0771, 0.48, 0.1156], ["H", "1a", 0.0898, 0.3942, 0.3219], ["H", "1a", 0.0965, 0.8787, 0.2309], ["H", "1a", 0.0968, 0.9932, 0.8201], ["H", "1a", 0.123, 0.9733, 0.0251], ["H", "1a", 0.1605, 0.7889, 0.4478], ["H", "1a", 0.2023, 0.6894, 0.0769], ["H", "1a", 0.2083, 0.4659, 0.4636], ["H", "1a", 0.2563, 0.2849, 0.6624], ["H", "1a", 0.2946, 0.353, 0.3497], ["H", "1a", 0.3395, 0.9553, 0.3985], ["H", "1a", 0.4045, 0.5042, 0.1784], ["H", "1a", 0.4325, 0.2255, 0.6225], ["H", "1a", 0.4768, 0.8913, 0.6056], ["H", "1a", 0.4851, 0.6703, 0.605], ["H", "1a", 0.5031, 0.7535, 0.2037], ["H", "1a", 0.5255, 0.0287, 0.8109], ["H", "1a", 0.5429, 0.6961, 0.8352], ["H", "1a", 0.6419, 0.6615, 0.4173], ["H", "1a", 0.6529, 0.8895, 0.4203], ["H", "1a", 0.6713, 0.1093, 0.9449], ["H", "1a", 0.6723, 0.3198, 0.4524], ["H", "1a", 0.7056, 0.8266, 0.0383], ["H", "1a", 0.7298, 0.6368, 0.7848], ["H", "1a", 0.7374, 0.2286, 0.8384], ["H", "1a", 0.7878, 0.3733, 0.5748], ["H", "1a", 0.8335, 0.6841, 0.9927], ["H", "1a", 0.8446, 0.05, 0.6391], ["H", "1a", 0.8594, 0.8296, 0.6292], ["H", "1a", 0.9515, 0.6657, 0.2589], ["H", "1a", 0.9935, 0.1161, 0.0669], ["O", "1a", 0.3113, 0.1818, 0.6457], ["O", "1a", 0.6688, 0.3419, 0.5336], ["N", "1a", 0.3569, 0.6616, 0.3561], ["N", "1a", 0.7821, 0.9519, 0.8022], ["Br", "1a", 0.1032, 0.5468, 0.7416], ["Br", "1a", 0.63, 0.2148, 0.2196]]}}, "values": {"formation_energy_eV_per_atom": -0.29, "energy_above_hull_meV_per_atom": 102, "cohesive_energy_eV_per_atom": 4.08, "band_gap_eV": 5.32, "gap_is_direct": false, "least_direct_gap_eV": 5.34, "density_g_per_cm3": 1.54, "volume_Å3_per_atom": 8.64, "magnetic_order": "none", "covalent_groups_of_non_metals_per_formula_unit": {"C13H28N2": 1, "H2O": 2}, "dimensions_of_bonding": 0, "is_polar": true, "nearest_neighbours_Å": {"H–O": 0.97, "C–H": 1.09, "C–N": 1.49, "H–Br": 2.27}, "neighbours": {"C1, C3, C4, C8 and C13": "2 H at 1.09 Å (108 to 109° apart) and 2 C at 1.52 to 1.55 Å (C–C–C 105 to 109°)", "C2, C6, C7, C9, C11 and C12": "2 H at 1.09 Å (109 to 110° apart), 1 N at 1.50 to 1.51 Å and 1 C at 1.52 to 1.53 Å (N–C–C 105 to 112°)", "C5 and C10": "3 H at 1.09 Å and 1 N at 1.49 to 1.50 Å", "H1, H2, H3, H4, H5, H6, H7, H8, H9, H11, H12, H13, H15, H16, H17, H18, H19, H20, H21, H22, H24, H25, H26, H28, H29, H30, H31 and H32": "1 C at 1.09 Å", "H10, H23 and H27": "1 O at 0.97 to 0.98 Å, facing 1 Br at 2.27 to 2.37 Å (O–H···Br 166 to 177°)", "H14": "1 O at 0.98 Å, facing 1 O at 1.79 Å (O–H···O 176°)", "O1 and O2": "2 H at 0.97 to 0.98 Å (105 to 108° apart)", "N1 and N2": "4 C at 1.49 to 1.51 Å", "Br1 and Br2": "1 H at 2.27 to 2.29 Å"}, "lowest_mixture_of_other_formulas": [{"formula": "CH4", "space_group": "I-43m", "share_of_atoms": 0.49, "formation_energy_eV_per_atom": -0.258, "structure_is_from": "the Materials Project"}, {"formula": "NH4Br", "space_group": "P-43m", "share_of_atoms": 0.235, "formation_energy_eV_per_atom": -0.6, "structure_is_from": "the Materials Project"}, {"formula": "C", "share_of_atoms": 0.157}, {"formula": "H2O", "space_group": "R-3", "share_of_atoms": 0.118, "formation_energy_eV_per_atom": -1.067, "structure_is_from": "the Materials Project"}], "energy_above_that_mixture_meV_per_atom": 102}, "measured": ["Measured at an unlisted temperature: a = 6.891 Å, b = 7.024 Å, c = 10.778 Å, α = 103.58°, β = 93.14° and γ = 111.34° (Journal of the American Chemical Society, 2005; COD 4111397). The relaxed volume is 5.6% smaller. In the measured cell, the relaxed fractional coordinates put every atom but H within 0.11 Å of its measured place, and every H within 0.25 Å. A measured place of H is often rough, above all where it was found with X-rays, which hardly see H and put it too near the atom that it is bonded to."], "notes_on_the_results": {"notes": ["DFT reaches this structure both by itself and after a learned potential has taken the relaxation's first steps. No distortion of lower symmetry was looked for, except any that an order of spins or orbitals brings, so the crystal may be unstable against one.", "Its volume ends 6% smaller than in the measured structure from which it began. The calculation leaves out thermal and zero-point expansion.", "The strongest bonds, judged by their lengths, form separate C₁₃H₂₈N₂ and H₂O groups and single Br atoms, and the shortest contact between those is H–O at 1.79 Å. That joins two of one kind of part, and not parts of different kinds. Between atoms other than H it is O–O at 2.77 Å.", "No moments survive from a start with parallel spins.", "The band gap is indirect, from the zone-boundary point k = (0.5, 0, 0) to Γ. The least direct gap lies at Γ. Here k is in the reciprocal axes of the conventional cell."]}, "run_times": {"relaxation_and_ground_state": ["The learned potential PET-MAD, first guess at the structure, which DFT may not use (51 atoms): 40 s on 4 vCPUs (AMD EPYC).", "r²SCAN+rVV10 single point, 2 runs (51 atoms, 24 k-points, spin-polarised): 24 to 25 s each on 16 vCPUs (Intel Xeon).", "r²SCAN+rVV10 relaxation, 3 runs (51 atoms): from 31 s (18 k-points, 7 steps) to 57 s (24 k-points, 11 steps) on 16 vCPUs (Intel Xeon), summing to 2.1 min.", "r²SCAN+rVV10 single point with band energies, 2 runs (51 atoms, 24 k-points): 16 s (bands at 14 k-points) and 50 s (bands at 105 k-points) on 16 vCPUs (Intel Xeon).", "Together these used 66 vCPU-minutes."]}}